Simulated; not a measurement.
{"formula": "C14H8S4", "space_group": "P-1", "property": "electric field gradients and quadrupole couplings", "method": {"name": "r²SCAN+rVV10", "program": "dft", "known_error": "In our tests on 74 crystals, 83 quadrupole couplings of various elements lay typically 10% from the measured ones, and within 25% four times in five, though small ones can be far off."}, "notes": ["The gradients are for atoms at rest. Vzz is the tensor's principal value of largest size. A coupling is the size of eQVzz/h, for the isotope's tabulated quadrupole moment Q (Stone, IAEA, INDC(NDS)-0833, 2021). A site's number counts its element's sites in the structure's order.", "Our tests had no ²H. Where water or a CH₃, NH₃ or NH₄ group turns, a measured coupling is an average, and can be far smaller.", "The remaining notes are on the crystal's structure and ground state.", "In a crystal of molecules, the gap in r²SCAN+rVV10 was typically 35 to 45% narrower than by G₀W₀ in our tests."], "caution": "Some of these results are doubtful; see the notes after them.", "values": {"sites": {"C1": {"Vzz_1e21_V_per_m2": 2.61, "asymmetry": 0.35}, "C2": {"Vzz_1e21_V_per_m2": 2.68, "asymmetry": 0.14}, "C3": {"Vzz_1e21_V_per_m2": -2.28, "asymmetry": 0.11}, "C4": {"Vzz_1e21_V_per_m2": -2.28, "asymmetry": 0.19}, "C5": {"Vzz_1e21_V_per_m2": 2.46, "asymmetry": 0.33}, "C6": {"Vzz_1e21_V_per_m2": 2.78, "asymmetry": 0.12}, "C7": {"Vzz_1e21_V_per_m2": 2.38, "asymmetry": 0.31}, "C8": {"Vzz_1e21_V_per_m2": 2.34, "asymmetry": 0.33}, "C9": {"Vzz_1e21_V_per_m2": 2.41, "asymmetry": 0.32}, "C10": {"Vzz_1e21_V_per_m2": -2.28, "asymmetry": 0.11}, "C11": {"Vzz_1e21_V_per_m2": 2.71, "asymmetry": 0.12}, "C12": {"Vzz_1e21_V_per_m2": 2.78, "asymmetry": 0.11}, "C13": {"Vzz_1e21_V_per_m2": -2.3, "asymmetry": 0.18}, "C14": {"Vzz_1e21_V_per_m2": 2.57, "asymmetry": 0.34}, "H1": {"Vzz_1e21_V_per_m2": 2.91, "asymmetry": 0.06, "isotope": "2H", "quadrupole_coupling_size_MHz": 0.201, "highest_NQR_line_MHz": 0.154}, "H2": {"Vzz_1e21_V_per_m2": 2.91, "asymmetry": 0.06, "isotope": "2H", "quadrupole_coupling_size_MHz": 0.201, "highest_NQR_line_MHz": 0.154}, "H3": {"Vzz_1e21_V_per_m2": 2.84, "asymmetry": 0.07, "isotope": "2H", "quadrupole_coupling_size_MHz": 0.196, "highest_NQR_line_MHz": 0.151}, "H4": {"Vzz_1e21_V_per_m2": 2.84, "asymmetry": 0.06, "isotope": "2H", "quadrupole_coupling_size_MHz": 0.197, "highest_NQR_line_MHz": 0.151}, "H5": {"Vzz_1e21_V_per_m2": 2.86, "asymmetry": 0.07, "isotope": "2H", "quadrupole_coupling_size_MHz": 0.198, "highest_NQR_line_MHz": 0.151}, "H6": {"Vzz_1e21_V_per_m2": 2.85, "asymmetry": 0.07, "isotope": "2H", "quadrupole_coupling_size_MHz": 0.197, "highest_NQR_line_MHz": 0.151}, "H7": {"Vzz_1e21_V_per_m2": 2.94, "asymmetry": 0.07, "isotope": "2H", "quadrupole_coupling_size_MHz": 0.203, "highest_NQR_line_MHz": 0.156}, "H8": {"Vzz_1e21_V_per_m2": 2.94, "asymmetry": 0.07, "isotope": "2H", "quadrupole_coupling_size_MHz": 0.203, "highest_NQR_line_MHz": 0.156}, "S1": {"Vzz_1e21_V_per_m2": -21.7, "asymmetry": 0.88, "Vzz_axis": "at 89° to its shortest bond (to C)", "isotope": "33S", "quadrupole_coupling_size_MHz": 36.3, "highest_NQR_line_MHz": 20.4}, "S2": {"Vzz_1e21_V_per_m2": -21.7, "asymmetry": 0.87, "Vzz_axis": "at 89° to its shortest bond (to C)", "isotope": "33S", "quadrupole_coupling_size_MHz": 36.4, "highest_NQR_line_MHz": 20.4}, "S3": {"Vzz_1e21_V_per_m2": -21.9, "asymmetry": 0.87, "Vzz_axis": "at 89° to its shortest bond (to C)", "isotope": "33S", "quadrupole_coupling_size_MHz": 36.7, "highest_NQR_line_MHz": 20.5}, "S4": {"Vzz_1e21_V_per_m2": -21.9, "asymmetry": 0.86, "Vzz_axis": "at 88° to its shortest bond (to C)", "isotope": "33S", "quadrupole_coupling_size_MHz": 36.7, "highest_NQR_line_MHz": 20.5}}}, "structure": {"cell": {"a": 8.56, "b": 9.405, "c": 9.489, "alpha": 73.57, "beta": 62.96, "gamma": 65.23}, "sites": [["C", "2i", 0.007, 0.4512, 0.4555], ["C", "2i", 0.0089, 0.1892, 0.07], ["C", "2i", 0.0385, 0.7576, 0.6375], ["C", "2i", 0.0447, 0.3301, 0.2225], ["C", "2i", 0.0702, 0.3025, 0.0758], ["C", "2i", 0.0735, 0.898, 0.791], ["C", "2i", 0.0961, 0.8726, 0.6442], ["C", "2i", 0.4164, 0.427, 0.7023], ["C", "2i", 0.4242, 0.8456, 0.1247], ["C", "2i", 0.4492, 0.279, 0.671], ["C", "2i", 0.4585, 0.6973, 0.0933], ["C", "2i", 0.4622, 0.438, 0.821], ["C", "2i", 0.4722, 0.8573, 0.2416], ["C", "2i", 0.4902, 0.0448, 0.5498], ["H", "2i", 0.0249, 0.1712, 0.9556], ["H", "2i", 0.1225, 0.9855, 0.7946], ["H", "2i", 0.135, 0.3697, 0.9674], ["H", "2i", 0.1603, 0.9405, 0.5359], ["H", "2i", 0.3566, 0.5326, 0.6345], ["H", "2i", 0.3582, 0.9513, 0.0607], ["H", "2i", 0.4203, 0.689, 0.0024], ["H", "2i", 0.4381, 0.5537, 0.8431], ["S", "2i", 0.0682, 0.7117, 0.4591], ["S", "2i", 0.1087, 0.4734, 0.2462], ["S", "2i", 0.3942, 0.251, 0.5269], ["S", "2i", 0.443, 0.0373, 0.2868]], "relaxed_in": "r²SCAN+rVV10", "starting_structure": "a measured one from the Crystallography Open Database"}, "ground_state": {"method": "r²SCAN+rVV10", "program": "dft", "energy_above_hull_meV_per_atom": 199, "magnetic_order": "none"}, "notes_on_the_results": {"notes": ["By Löwdin's projections, S2's p orbital along the axis of Vzz holds 1.76 electrons, and the two across it 1.14 each on average; S3's p orbital along the axis of Vzz holds 1.76 electrons, and the two across it 1.13 each on average; S4's p orbital along the axis of Vzz holds 1.76 electrons, and the two across it 1.14 each on average. These counts move charge from anions to cations, so they compare only between sites with like neighbours, and to about 0.03 electron. In our tests such counts followed large changes of a gradient, but not always those of about 10%.", "Where the asymmetry is near 1, Vzz's sign and axis say little."]}, "run_times": {"this_property": ["r²SCAN+rVV10 single point with electric field gradients (52 atoms, 80 k-points): 38 s on 16 vCPUs (Intel Xeon).", "r²SCAN+rVV10 single point (52 atoms, 80 k-points): 42 s on 16 vCPUs (Intel Xeon).", "Together these used 21 vCPU-minutes."]}}